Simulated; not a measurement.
{"formula": "Mg2MnSnO6", "space_group": "R3", "property": "magnetic ground state among collinear orders", "method": {"name": "r²SCAN+U (U = 1.7 eV on Mn)", "program": "dft", "known_error": "On oxides and halides with a U in our tests, it told rightly whether a magnet has a net moment or is an antiferromagnet in 158 of 184, missed measured ordered moments by 0.3 μB on average, and gave an order to 10 of 11 that really have none. Its competing phases and elements may have used one too. Put on one zero, their energies agreed within 0.13 meV per atom in nine of ten, but about one magnetic run in fifty ended in another state."}, "notes": ["The moments are spins alone, and a site's is that within a sphere whose radius is about 0.4 of its atom's shortest bond.", "The values with spin–orbit coupling rest on a further run, with no atom moved and the spins started along c. All the others leave it out.", "In our tests on oxides, the gap in r²SCAN with a U missed measured ones by 0.5 eV on average, and was about as often too wide as too narrow."], "caution": "Some of these results are doubtful; see the notes after them.", "structure": {"cell": {"a": 5.111, "c": 13.644}, "sites": [["Mg", "3a", 0, 0, 0], ["Mg", "3a", 0, 0, 0.4959], ["Mn", "3a", 0, 0, 0.7028], ["Sn", "3a", 0, 0, 0.2087], ["O", "9b", 0.0383, 0.3402, 0.7721], ["O", "9b", 0.0465, 0.6753, 0.2769]], "relaxed_in": "r²SCAN+U (U = 1.7 eV on Mn)", "starting_structure": "a calculated one from the Alexandria database"}, "values": {"magnetic_order": "ferromagnetic", "kind_of_order_is_decided_in_this_method": true, "net_moment_μB_per_formula_unit": 3.0, "magnetisation_T": 0.34, "site_moments_μB": {"Mn": 2.67}, "with_spin_orbit": {"sizes_of_spin_moments_μB": {"Mn": 2.66}, "net_spin_moment_μB_per_formula_unit": 3.0}, "without_it_on_the_same_k_points": {"sizes_of_spin_moments_μB": {"Mn": 2.67}, "net_spin_moment_μB_per_formula_unit": 3.0}, "list_of_orders": [{"order": "parallel spins", "energy_meV_per_magnetic_atom": 0}, {"order": "spins opposed in 1/3 of the Mn–Mn pairs at 5.11 Å and 1/6 at 5.42 Å", "energy_meV_per_magnetic_atom": 1.6}, {"order": "spins opposed in 2/3 of the Mn–Mn pairs at 5.11 Å and 1/3 at 5.42 Å", "energy_meV_per_magnetic_atom": 3.2}, {"order": "spins opposed in 2/3 of the Mn–Mn pairs at 5.11 Å and 2/3 at 5.42 Å", "energy_meV_per_magnetic_atom": 5.0}]}, "ground_state": {"method": "r²SCAN+U", "program": "dft", "energy_above_hull_meV_per_atom": 63}, "notes_on_the_results": {"notes": ["By their coarse meshes of k-points, the list's energies can be several meV off.", "This is the lowest state found from six collinear starts. The list's distances and energies, per Mn, are from rougher runs with fewer k-points, on the structure relaxed from parallel spins. With the full k-points, and relaxed only where that promised a gain, the best other state of short period lies 3.2 meV per Mn higher. An order that turns over less often, as with two layers up and two down, lies closer to parallel spins, at +1.6 meV per Mn with the full k-points, but isn't counted as the best other state. The list leaves out further states, from +5.6 up."]}}